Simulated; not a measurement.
{"step": "AlH(N(CH3)3)* → Al(N(CH3)3)* + H*", "face": "Ir(111)", "about": "Part of a network of reactions for the thermal atomic layer deposition of Ir on itself. The slab was cut from the crystal at rev-vdW-DF2's lattice (a = 3.859 Å), and is 11.1 Å thick, with its lowest 67% of atoms held. In rev-vdW-DF2's tests of this slab with Cl, CO and an adatom, a finer k-mesh than the energies' moved an energy of adsorption by up to 0.02 eV (1.0%), a wider cell (where the site was the same) by 0.05 eV (2.3%), and more held layers by 0.06 eV (2.9%), where the percentages are of those energies' mean size.", "method": "Plane-wave PAW DFT in our DFT code. rev-vdW-DF2 made the structures and vibrations, from starts that learned potentials proposed, and r²SCAN+rVV10, optB88-vdW and RPBE are single points on those structures. optB88-vdW is close kin to rev-vdW-DF2, so their agreement shows little, and RPBE has no dispersion, so it binds large fragments too weakly. A star marks what is adsorbed. Each fragment is alone in its cell on a clean face, where a film that grows is crowded and rough. Energies are electronic, with no zero-point energy unless they say so. The slab is Ir96, with its lowest 64 atoms held, in a cell of 1.03 nm² by 30 Å, with a dipole correction. Its k-mesh is 2×2 shifted for structures and 3×3 shifted for energies, which are extrapolated from a Gaussian smearing of 0.2 eV. Each energy had a search for lower electronic states. rev-vdW-DF2's also tested for a magnet, and the other methods have spin only where it found one. Wavenumbers are with the slab held still, so by the reduced mass the stretch of a bond to one of its atoms is too low, by up to about half where that atom is much the lighter. Reactants and products are each at their lowest found, and apart, from runs that aren't among those timed here. Atoms count as bonded within 1.22 times the sum of their covalent radii plus 0.1 Å, and hollows of different stacking aren't told apart.", "search": "The learned potential PET-MAD began 18 scans and 40 guesses with the bonds half made, and refined the lowest, which it also tried at 24 other places. Another learned potential climbed from 32 copies of the lowest tops. DFT tried 2 of the lowest paths, and a lower one may exist. Moves between sites and conformers are taken to be faster than the step. One calculator jumped between all these structures, which is the likely cause of any warning on its trajectory's energy.", "known_errors": ["Against 15 barriers of small molecules on Ru, Rh, Ir and NiAl, derived from measurements (three are those of functionals that match molecular beams, one of them RPBE), the mean absolute error was 0.41 eV (46% of the mean size) in rev-vdW-DF2, 0.50 (55%) in r²SCAN+rVV10, 0.35 (39%) in optB88-vdW and 0.16 (18%) in RPBE. On average rev-vdW-DF2 put the 7 from the gas 0.56 eV (77%) too low, the 5 splittings on the surface 0.29 eV (31%) too low and the 3 recombinations 0.28 eV (22%) too high. In rev-vdW-DF2, 29 differences between them of over 0.2 eV (0.87 on average) were 58% off, and 86% had the right sign. So rev-vdW-DF2 missed our pass mark (0.2 eV and 25%, with differences under 50% off and 85% right in sign). RPBE met it. Trends between faces are barely tested. No measured case had a halogen, a precursor or a large ligand, or was on Mo or a silicide.", "In all 26 whole reactions that were checked against tabulated enthalpies (of metal halides, carbonyls and RuO₄), all four methods put the way from the gaseous precursor to the film too far uphill, by a mean 1.6 to 1.9 eV a molecule (47% to 57% of the mean size). Their spread doesn't show this error, and how it's shared among the steps is unknown.", "A random 162 steps were searched again on PET-MAD alone, about three times as hard and from another seed. In rev-vdW-DF2 its top was over 0.1 eV lower (about 14% of a typical barrier) in 24, and that much higher in 11. Only 10 of the lower ones were converged saddles that lead to the products, and those were at most 0.5 eV lower.", "As a test of the program alone, VASP made r²SCAN+rVV10 single points on the same structures for 1099 steps of smaller fragments without spin. Its barriers differed from our DFT code's by a mean 0.004 eV (0.6% of their mean size), and by at most 0.03."], "outcome": "The top is a saddle that was converged on DFT's forces, with a negative curvature along its mode. DFT relaxations from its two sides gave the structures before and after it. Those could stop at 0.05 eV/Å, so either may be a shelf and no true minimum. The Al–H distance is already 2.06 Å in the minimum before this saddle, as such a bond is stretched in the reactant too.", "top_above_the_reactants_eV": {"rev-vdW-DF2": 0.14, "r²SCAN+rVV10": 0.17, "optB88-vdW": 0.16, "RPBE": 0.14, "range": "0.03 eV, 20% of their mean size (0.03 eV without RPBE)"}, "reaction_energy_eV": {"rev-vdW-DF2": 0.0, "r²SCAN+rVV10": 0.03, "optB88-vdW": 0.0, "RPBE": -0.01, "range": "0.04 eV, of values near zero (0.03 eV without RPBE)", "signs": "too near zero to tell"}, "rates": {"about": "By transition-state theory, at kT/h over the highest in free energy of the top and the two sides, with no tunnelling, diffusion or count of equivalent paths. Where two fragments meet, a constant is per site, and is to be multiplied by both coverages. The adsorbate's atoms vibrate harmonically on a rigid slab, with imaginary modes and those under 50 cm⁻¹ raised to that, which understates the entropy of what is loosely bound.", "°C": [200, 300, 400], "forward": {"rev-vdW-DF2_zero_point_change_to_the_top_eV": -0.06, "rev-vdW-DF2_prefactor_over_the_top_at_300_°C_per_s": "1.2e+13", "log10_rate_constant_per_s": {"rev-vdW-DF2": [12.2, 12.4, 12.5], "r²SCAN+rVV10": [11.9, 12.1, 12.3], "optB88-vdW": [11.9, 12.2, 12.4], "RPBE": [12.1, 12.3, 12.5], "range": [0.3, 0.3, 0.2], "range_without_RPBE": [0.3, 0.3, 0.2]}}, "backward": {"rev-vdW-DF2_zero_point_change_to_the_top_eV": -0.05, "rev-vdW-DF2_prefactor_over_the_top_at_300_°C_per_s": "7.5e+12", "log10_rate_constant_per_s": {"rev-vdW-DF2": [12.0, 12.2, 12.3], "r²SCAN+rVV10": [12.0, 12.2, 12.3], "optB88-vdW": [11.7, 11.9, 12.1], "RPBE": [11.8, 12.0, 12.2], "range": [0.3, 0.3, 0.2], "range_without_RPBE": [0.3, 0.3, 0.2]}}}, "in_rev-vdW-DF2": {"apart": {"AlH(N(CH3)3)*": "Al to 3 Ir; H to 1 Ir", "Al(N(CH3)3)*": "Al to 3 Ir", "H*": "H to 1 Ir"}, "along_the_path": {"before": {"eV_against_the_top_on_the_structures_mesh": -0.12, "parting_Al1–H15_Å": 2.06, "bonded": "Al to 3 Ir; H to 1 Ir"}, "top": {"eV_against_the_top_on_the_structures_mesh": 0.0, "parting_Al1–H15_Å": 2.83, "bonded": "Al to 3 Ir; H to 1 Ir"}, "after": {"eV_against_the_top_on_the_structures_mesh": 0.0, "parting_Al1–H15_Å": 2.96, "bonded": "Al to 3 Ir; H to 2 Ir"}}, "at_the_top": {"bonds_to_the_slab_Å": {"Al1–Ir(s)": [2.39, 2.41, 2.42], "H15–Ir(s)": [1.67]}, "own_bonds_Å": {"Al1–N6": 1.99, "C2–N6": 1.49, "N6–C7": 1.49, "N6–C11": 1.49}, "bader_charge_e": 1.89, "bader_charges_e": {"Al1": 2.0, "C2": 0.27, "N6": -1.17, "C7": 0.27, "C11": 0.27}, "work_function_eV": {"clean": 5.75, "with_it": 3.15}, "d_band_centre_of_the_bonded_atoms_when_clean_eV": -2.13, "largest_move_of_a_slab_atom_Å": 0.15, "wavenumbers_cm-1": "295i 24 36 47 148 150 157 230 257 264 276 280 333 404 407 419 569 792 973 977 1038 1083 1083 1226 1226 1227 1395 1396 1425 1431 1432 1436 1453 1454 1462 1726 2931 2932 2936 3014 3014 3014 3035 3038 3039", "structure_Å": "Al1 0.00 0.00 1.79; C2 -0.12 -1.27 4.33; H3 -0.09 -1.24 5.43; H4 0.70 -1.91 3.96; H5 -1.08 -1.69 4.00; N6 0.04 0.10 3.78; C7 1.36 0.67 4.17; H8 1.47 1.67 3.72; H9 1.42 0.75 5.27; H10 2.17 0.02 3.79; C11 -1.07 0.98 4.23; H12 -0.95 1.97 3.77; H13 -2.03 0.56 3.91; H14 -1.04 1.07 5.33; H15 -2.65 -0.90 1.37; Ir(s) -1.53 -0.86 0.13; Ir(s) -0.10 1.64 0.04; Ir(s) 1.36 -0.88 0.04"}}, "doubts": ["Some of these results are doubtful; see the notes after them."], "notes_on_the_results": {"doubts": ["AlH(N(CH3)3)* is 0.73 eV higher in rev-vdW-DF2 in the lowest pose found with no bond past the usual limit."]}, "run_times": ["a search for a fragment's poses with the learned potential PET-MAD (111 atoms): 740 s on 16 vCPUs (AMD EPYC).", "a search for a step's saddles with the learned potential PET-MAD (111 atoms): 1,382 s on 16 vCPUs (AMD EPYC).", "rev-vdW-DF2 search for a saddle and its ends in our DFT code, with the learned potential PET-MAD choosing the steps, 4 runs (111 atoms): 394 to 4,689 s each on 16 vCPUs (Intel Xeon).", "rev-vdW-DF2 relaxation of a slab in our DFT code (96 atoms): 58 s on 16 vCPUs (AMD EPYC).", "rev-vdW-DF2 single point on a slab in our DFT code, with a search for lower electronic states, 3 runs (96 to 111 atoms): 37 to 567 s each on 16 vCPUs (AMD EPYC).", "r²SCAN+rVV10 single point on a slab in our DFT code, with a search for lower electronic states, 2 runs (96 to 111 atoms): 276 to 944 s each on 16 vCPUs (AMD EPYC, Intel Xeon).", "optB88-vdW single point on a slab in our DFT code, with a search for lower electronic states, 2 runs (96 to 111 atoms): 70 to 117 s each on 16 vCPUs (AMD EPYC, Intel Xeon).", "RPBE single point on a slab in our DFT code, with a search for lower electronic states, 2 runs (96 to 111 atoms): 52 to 143 s each on 16 vCPUs (AMD EPYC, Intel Xeon).", "searches for saddles and their ends with a learned potential, and not DFT (111 atoms): 14 s on one shared H100.", "rev-vdW-DF2 force constants of an adsorbate by finite differences in our DFT code, 3 runs (111 atoms): 819 to 1,168 s each on 16 vCPUs (AMD EPYC, Intel Xeon)."]}